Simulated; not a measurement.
{"formula": "Ag2FeI4", "space_group": "I-42m", "property": "Bader charges", "method": {"name": "r²SCAN+U+rVV10 (U = 2.5 eV on Fe), with Bader's analysis of the density", "program": "our DFT code", "known_error": "In our tests on over 100 crystals, our DFT code's and VASP's mean charges of an element differed by 0.01 e in the median, and by about 0.3 e at most, in perchlorates, where our DFT code's match a calculation with all the electrons."}, "notes": ["A Bader charge is not an oxidation state: in a salt it's usually smaller, and in an alloy it also counts how the atoms share the space.", "Our own script averages the atoms' charges, and gives any maximum of the density on a bond between two like atoms of a non-metal or metalloid to those atoms.", "The values leave out spin–orbit coupling.", "The remaining notes are on the crystal's structure and ground state.", "In our tests on five chlorides and bromides, the gap in r²SCAN with a U was up to 1.5 eV too narrow.", "With spin–orbit coupling a gap in r²SCAN+U+rVV10 is usually too narrow, so it needn't be nearer the real one than the gap without.", "r²SCAN+U+rVV10 can choose the wrong magnetic order, or give one to a crystal that really has none."], "structure": {"cell": {"a": 6.346, "c": 12.406}, "sites": [["Ag", "4d", 0, 0.5, 0.25], ["Fe", "2a", 0, 0, 0], ["I", "8i", 0.2527, 0.2527, 0.1128]], "relaxed_in": "r²SCAN+U+rVV10 (U = 2.5 eV on Fe)", "starting_structure": "a calculated one, made by putting other elements into a structure from the Materials Project or the Crystallography Open Database and relaxing it with the learned potential PET-OMat"}, "values": {"mean_charges_e": {"Ag": 0.33, "Fe": 1.03, "I": -0.42}, "mean_basin_volumes_Å3": {"Ag": 25.2, "Fe": 16.1, "I": 45.8}}, "ground_state": {"method": "r²SCAN+U+rVV10", "program": "our DFT code", "energy_above_hull_meV_per_atom": 30, "magnetic_order": "antiferromagnetic"}, "run_times": {"this_property": ["Our DFT code, r²SCAN+U+rVV10 single point with Bader charges (14 atoms, 108 k-points, spin-polarised): 2.0 min on 16 vCPUs (Intel Xeon)."]}}